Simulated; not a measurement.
{"formula": "NaReO2F4", "space_group": "P-42_1m", "property": "effective masses", "method": {"name": "r²SCAN+rVV10 without spin–orbit coupling or phonons, as the bare bands' conductivity masses, averaged over each edge's carriers at 300 K", "program": "The DFT code and BoltzTraP2 26.3.1"}, "notes": ["A carrier's mass is the harmonic mean over directions.", "The distance to the next band is the least at one k-point, among the states within 0.1 eV of the edge.", "Spin–orbit coupling on its heavy atoms can change the masses markedly.", "Values are capped at 50 mₑ. A heavier mass is only rough, and the interpolation's noise can make it far too light.", "The remaining notes are on the crystal's structure and ground state.", "The gap of a halide in r²SCAN+rVV10 is typically 25 to 35% too narrow, by our tests.", "With spin–orbit coupling a gap in r²SCAN+rVV10 is usually too narrow, so it needn't be nearer the real one than the gap without."], "caution": "Some of these results are doubtful; see the notes after them.", "structure": {"cell": {"a": 4.929, "c": 9.079}, "sites": [["Na", "2c", 0, 0.5, 0.0908], ["Re", "2c", 0, 0.5, 0.706], ["O", "4e", 0.1894, 0.6894, 0.5911], ["F", "4e", 0.178, 0.678, 0.8816], ["F", "4e", 0.2354, 0.7354, 0.2587]], "relaxed_in": "r²SCAN+rVV10", "starting_structure": "a calculated one, made by putting other elements into a structure from the Materials Project or the Crystallography Open Database and relaxing it with the learned potential PET-OMat"}, "values": {"electron_mass_mₑ": 19, "electron_masses_by_direction_mₑ": {"in the ab plane": 13, "along c": "over 50"}, "electron_density_of_states_mass_mₑ": 22, "effective_density_of_conduction_states_at_300_K_per_cm3": 2.6e+21, "conduction_bottom_at": "M", "distance_to_the_next_conduction_band_eV": 0.0, "hole_mass_mₑ": "over 50", "hole_masses_by_direction_mₑ": {"in the ab plane": "over 50", "along c": "over 50"}, "hole_density_of_states_mass_mₑ": "over 50", "valence_top_at": "A", "distance_to_the_next_valence_band_eV": 0.0}, "ground_state": {"method": "r²SCAN+rVV10", "program": "dft", "energy_above_hull_meV_per_atom": 0, "magnetic_order": "none"}, "notes_on_the_results": {"notes": ["The conduction band comes within 0.02 eV of its bottom at A too.", "Electrons, whose edge lies at M: 12.7 mₑ in the ab plane and 800 along c, with a harmonic mean of 18.8. Their band comes within 0.02 eV of that edge at A, where the gap counts as direct. Their density-of-states mass, with all bands and valleys, is 21.9 mₑ. Two bands meet at the edge, to within 5 meV.", "Holes, whose edge lies at A: 260 mₑ in the ab plane and 700 along c, with a harmonic mean of 320. Their density-of-states mass, with all bands and valleys, is 53 mₑ. Two bands meet at the edge, to within 5 meV."], "on_the_method": {"known_error": "We have no test on bands as narrow as its electrons' and holes', whose masses depend strongly on the functional, and whose real carriers often hop as small polarons."}}, "run_times": {"this_property": ["r²SCAN+rVV10 single point with band energies, 3 runs (16 atoms, 75 k-points): from 12 s (bands at 4 k-points) to 19 s (bands at 32 k-points) on 4 vCPUs, summing to 43 s.", "r²SCAN+rVV10 single point with band energies, 3 runs (16 atoms, 75 k-points): from 10 s (bands at 96 k-points) to 25 s (bands at 320 k-points) on 16 vCPUs (AMD EPYC), summing to 50 s.", "BoltzTraP2, band interpolation and Boltzmann transport (16 atoms, 6 bands, 108 irreducible k-points): 7 s on 4 vCPUs (AMD EPYC).", "Together these used 17 vCPU-minutes."]}}